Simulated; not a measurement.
{"fragment": "CH3C(CH3)O", "formula": "C3H6O", "face": "γ-TiAl(110)", "about": "Part of a network of reactions for the thermal atomic layer deposition of TiAl on itself. The slab was cut from the crystal at rev-vdW-DF2's lattice (a = 2.808, c = 4.064 Å), and is 8.4 Å thick, with its lowest 57% of atoms held and Al outermost. Its indices are those of the usual four-atom cell, whose a is √2 times that one. In rev-vdW-DF2 it had the lowest surface energy, by only 1 to 3%, of 8 endings of 5 low-index faces that aren't polar, each in its smallest cell, at chemical potentials midway between those of the film's equilibria with its two neighbouring solids. In rev-vdW-DF2's tests of this slab with Cl, CO and an adatom, a finer k-mesh than the energies' moved an energy of adsorption by up to 0.02 eV (1.3%), a wider cell (where the site was the same) by 0.02 eV (1.4%), and more held layers by 0.09 eV (6.0%), where the percentages are of those energies' mean size. The film is taken to be this form of the crystal, though it may grow in another, or be amorphous. The clean slab has no moment in rev-vdW-DF2, but r²SCAN+rVV10 has a magnetic state that is 5 meV an atom lower, which isn't used.", "method": "Plane-wave PAW DFT. rev-vdW-DF2 made the structures and vibrations, from starts that learned potentials proposed, and r²SCAN+rVV10, optB88-vdW and RPBE are single points on those structures. optB88-vdW is close kin to rev-vdW-DF2, so their agreement shows little, and RPBE has no dispersion, so it binds large fragments too weakly. A star marks what is adsorbed. Each fragment is alone in its cell on a clean face, where a film that grows is crowded and rough. Energies are electronic, with no zero-point energy unless they say so. The slab is Al48Ti36, with its lowest 48 atoms held, in a cell of 1.37 nm² by 25 Å, with a dipole correction. Its k-mesh is 2×2 shifted for structures and 3×3 for energies, which are extrapolated from a Gaussian smearing of 0.2 eV. Each energy had a search for lower electronic states. rev-vdW-DF2's also tested for a magnet, and the other methods have spin only where it found one. Free molecules and solids were relaxed in rev-vdW-DF2 too, in cells and meshes of their own, and each method has one cutoff for them and the slab. Atoms count as bonded within 1.22 times the sum of their covalent radii plus 0.1 Å, and hollows of different stacking aren't told apart. Wavenumbers are with the slab held still, so by the reduced mass the stretch of a bond to one of its atoms is too low, by up to about half where that atom is much the lighter.", "search": "The learned potential PET-MAD relaxed 112 starts, which were made by docking it at random sites. It then tried 64 changes to the lowest. Another learned potential relaxed 144 more starts. DFT relaxed 3 of the proposed structures.", "known_errors": ["Against 9 binding energies of H, O and small molecules on Ru, Rh and Ir, derived from measurements, the mean absolute error was 0.33 eV (29% of the mean size) in rev-vdW-DF2, 0.49 (43%) in r²SCAN+rVV10, 0.33 (29%) in optB88-vdW and 0.29 (25%) in RPBE. In rev-vdW-DF2, all of them were too strong. RPBE's error is mostly that of NH₃ and two alkanes, which it binds too weakly or not at all. In rev-vdW-DF2, 7 differences between them of over 0.2 eV (0.61 on average) were 25% off, and 100% had the right sign. So rev-vdW-DF2 missed our pass mark (0.2 eV and 25%, with differences under 50% off and 85% right in sign). Trends between faces are barely tested. No measured case had a halogen, a precursor or a large ligand, or was on Mo or a compound.", "A random 75 early fragments were searched again, about three times as hard and from another seed. In rev-vdW-DF2 that found a state over 0.1 eV lower (3% of a mean formation energy) in 6 of them, by at most 0.8 eV. The larger ones among them had had about 50 to 65 starts on PET-MAD, where later ones have 112."], "adsorption_energy_eV": {"reaction": "CH3C(CH3)O(g) → CH3C(CH3)O*", "rev-vdW-DF2": -1.57, "r²SCAN+rVV10": -1.6, "optB88-vdW": -1.7, "RPBE": -0.31, "range": "1.39 eV, 107% of their mean size (0.13 eV without RPBE)", "signs": "agree"}, "formation_energy_eV": {"reaction": "3 CH4(g) + H2O(g) → CH3C(CH3)O* + 4 H2(g)", "rev-vdW-DF2": 1.3, "r²SCAN+rVV10": 1.63, "optB88-vdW": 1.11, "RPBE": 2.87, "range": "1.76 eV, 102% of their mean size (0.52 eV without RPBE)", "signs": "agree"}, "desorption": {"about": "Whole, by detailed balance with an ideal gas, assuming that every collision sticks with no barrier, on 15 sites a nm². It may react sooner. The adsorbate's atoms vibrate harmonically on a rigid slab, with imaginary modes and those under 50 cm⁻¹ raised to that, which understates the entropy of what is loosely bound.", "°C": [200, 300, 400], "rev-vdW-DF2_zero_point_change_on_adsorbing_eV": 0.02, "free_energy_of_adsorption_at_10_Pa_eV": {"rev-vdW-DF2": [-0.15, 0.15, 0.44], "r²SCAN+rVV10": [-0.18, 0.11, 0.4], "optB88-vdW": [-0.27, 0.02, 0.31]}, "log10_rate_constant_per_s": {"rev-vdW-DF2": [2.5, 5.3, 7.2], "r²SCAN+rVV10": [2.1, 5.0, 7.0], "optB88-vdW": [1.1, 4.2, 6.3], "range": [1.4, 1.1, 0.9]}, "unbound_at_this_structure_or_too_weakly_bound_for_a_rate_in": ["RPBE"]}, "in_rev-vdW-DF2": {"bonded": "C to 1 Al; O to 1 Al and 2 Ti", "bonds_to_the_slab_Å": {"C5–Al(s)": [2.08], "O10–Al(s)": [1.94], "O10–Ti(s)": [2.15, 2.15]}, "own_bonds_Å": {"C1–C5": 1.51, "C5–C6": 1.51, "C5–O10": 1.55}, "bader_charge_e": -1.62, "bader_charges_e": {"C1": 0.0, "C5": -0.23, "C6": 0.0, "O10": -1.34}, "work_function_eV": {"clean": 4.29, "with_it": 3.95}, "d_band_centre_of_the_bonded_atoms_when_clean_eV": 1.13, "largest_move_of_a_slab_atom_Å": 0.49, "wavenumbers_cm-1": "114 151 162 208 232 247 265 325 426 432 535 600 878 892 967 1049 1130 1139 1336 1352 1397 1415 1418 1446 2872 2876 2948 2951 2988 2992", "poses_and_their_eV_above_it_on_the_structures_mesh": [["C to 1 Al; O to 1 Al and 2 Ti", 0.0], ["C to 1 Al; O to 1 Al and 1 Ti", 0.51]], "structure_Å": "C1 0.00 0.00 2.41; H2 1.03 -0.04 2.81; H3 -0.69 0.04 3.27; H4 -0.10 0.94 1.85; C5 -0.32 -1.23 1.58; C6 -0.01 -2.45 2.41; H7 -0.11 -3.40 1.85; H8 -0.70 -2.49 3.27; H9 1.02 -2.42 2.81; O10 0.59 -1.23 0.33; Al(s) -2.02 -1.22 0.37; Ti(s) 0.34 -2.62 -1.30; Ti(s) 0.33 0.16 -1.30; Al(s) 2.52 -1.23 0.15"}, "run_times": ["a search for a fragment's poses with the learned potential PET-MAD (94 atoms): 620 s on 16 vCPUs (AMD EPYC).", "relaxations with a learned potential, and not DFT (94 atoms): 19 s on one shared H100.", "rev-vdW-DF2 relaxation of a slab, 4 runs (84 to 94 atoms): 24 to 251 s each on 16 vCPUs (AMD EPYC, Intel Xeon).", "rev-vdW-DF2 single point on a slab, with a search for lower electronic states, 3 runs (84 to 94 atoms): 22 to 379 s each on 16 vCPUs (AMD EPYC, Intel Xeon).", "r²SCAN+rVV10 single point on a slab, with a search for lower electronic states, 2 runs (84 to 94 atoms): 85 to 243 s each on 16 vCPUs (AMD EPYC, Intel Xeon).", "optB88-vdW single point on a slab, with a search for lower electronic states, 2 runs (84 to 94 atoms): 35 to 78 s each on 16 vCPUs (AMD EPYC, Intel Xeon).", "RPBE single point on a slab, with a search for lower electronic states, 2 runs (84 to 94 atoms): 26 to 55 s each on 16 vCPUs (AMD EPYC, Intel Xeon).", "rev-vdW-DF2 force constants of an adsorbate by finite differences in the DFT code, 2 runs (94 atoms): 584 to 825 s each on 16 vCPUs (AMD EPYC)."]}